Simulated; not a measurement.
{"formula": "CoSb2O6", "space_group": "P4_2/mnm", "property": "relaxed structure and ground state", "method": {"name": "optB86b-vdW", "program": "VASP 6.6.1", "in_general": "The crystal is relaxed with density functional theory in VASP, a plane-wave PAW code, using optB86b-vdW, a nonlocal van der Waals functional, with spin. DFT starts from a learned potential's guess (PET-MAD or PET-OMat) where that lies near the starting structure, and from the starting structure too where the guess goes far. A few collinear magnetic orders are tried wherever a moment survives, and the relaxation keeps the starting symmetry unless such an order lowers it. All this is at 0 K, for perfectly ordered crystals, without zero-point energy, spin–orbit coupling or a Hubbard U. VASP gives the energies, forces and stresses, and our own optimiser moves the atoms and the cell, with the stress corrected for the finite cutoff.", "caveats": ["This functional's exchange is a GGA's, which makes a magnetic insulator's gap far too narrow, or closes it. In our test rev-vdW-DF2 gave NiCl₂ 1.0 eV, where HSE06 gave 4.2.", "The ground state's runs didn't search the filling of the open d or f shell, so a state of lower energy, perhaps with a gap, may have been missed."]}, "notes": ["This functional's exchange is a GGA's, which makes a magnetic insulator's gap far too narrow, or closes it. In our test rev-vdW-DF2 gave NiCl₂ 1.0 eV, where HSE06 gave 4.2."], "values": {"volume_Å3_per_atom": 11.52, "density_g_per_cm3": 6.38, "formation_energy_eV_per_atom": -1.363, "band_gap_eV": 0.0, "magnetic_order": "antiferromagnetic", "net_spin_moment_μB_per_formula_unit": 0.0, "largest_atomic_spin_moment_μB": 2.48}, "structure": {"cell": {"a": 4.685, "c": 9.451}, "sites": [["Co", "2a", 0, 0, 0], ["Sb", "4e", 0, 0, 0.3326], ["O", "4f", 0.3052, 0.3052, 0], ["O", "8j", 0.3046, 0.3046, 0.331]], "relaxed_in": "optB86b-vdW", "starting_structure": "a measured one from the Crystallography Open Database", "before_relaxation": {"space_group": "P4_2/mnm", "cell": {"a": 4.65, "c": 9.276}, "sites": [["Co", "2a", 0, 0, 0], ["Sb", "4e", 0, 0, 0.3358], ["O", "4f", 0.3082, 0.3082, 0], ["O", "8j", 0.3026, 0.3026, 0.3264]]}}, "measured": ["Measured at an unlisted temperature: a = 4.650 Å and c = 9.276 Å (Reimers et al., Journal of Solid State Chemistry 83, 20, 1989; COD 1530639). The relaxed volume is 3.4% larger. In the measured cell, the relaxed fractional coordinates put every atom within 0.05 Å of its measured place."], "notes_on_the_results": {"notes": ["Relaxed CoSb₂O₆: space group P4_2/mnm, 18 atoms in the primitive cell, 11.52 Å³ per atom, 6.38 g/cm³", "Neighbours: Co has 6 O (2 at 2.02 and 4 at 2.06 Å) [CoO₆ octahedron, angles 78 to 102°]. Sb has 6 O (4 at 2.02 and 2 at 2.04 Å) [SbO₆ octahedron, angles 78 to 101°]. O1 has 1 Co at 2.02 Å and 2 Sb at 2.04 Å. O2 has 2 Sb at 2.02 Å and 1 Co at 2.06 Å. The shortest Co–Sb distance is 3.14 Å and Sb–Sb 3.16 Å.", "Formation energy: −1.363 eV per atom, from ferromagnetic hcp Co (space group P6_3/mmc), rhombohedral Sb (space group R-3m) and O₂ molecules.", "Magnetism: antiferromagnetic, with no net moment. Spins are opposed in half of the Co–Co pairs at 4.68 Å and in half at 5.77 Å. The spins form (100) layers 2.3 Å apart, two up and two down. The moments within atomic spheres, whose radii are about 0.4 of each atom's shortest bond and so grow with it, are Co ±2.48, O1 ±0.05, O2 ±0.05 μB.", "This is the lowest state found from six collinear starts. On the structure relaxed from parallel spins, rougher runs with fewer k-points give the states these energies in meV per Co, by the share of Co–Co pairs that are opposed: this order (half at 4.68 Å and half at 5.77 Å), −12.9; parallel, 0; all at 4.68 Å and half at 5.77 Å, +1.3; none at 4.68 Å and half at 5.77 Å, +5.2. With the full k-points, and relaxed only where that promised a gain, this state lies 9.3 meV per Co below parallel spins. Relaxing this order promised next to no gain, so its structure is the one to which the parallel start relaxed. The list leaves out further states, from +12.0 up.", "Band gap (optB86b-vdW): none, or under 0.05 eV, as the valence and conduction bands touch or nearly do. The density of states at the Fermi level, averaged over about 0.1 eV, is 0.17 per eV per atom."]}, "run_times": {"this_calculation": ["VASP, optB86b-vdW single point, 12 runs: from 46 s (18 atoms, 64 k-points, light settings) to 84 min (36 atoms, 108 k-points, spin-polarised) on 32 vCPUs (AMD EPYC), summing to 2.5 h.", "The learned potential PET-OMat, finite-difference Hessian to precondition DFT's relaxation, 2 runs (18 atoms): 11 to 14 s each on 4 vCPUs (AMD EPYC).", "VASP, optB86b-vdW relaxation, 2 runs (18 atoms, 100 k-points): 5.3 min (5 steps) and 6.4 min (spin-polarised, 4 steps) on 32 vCPUs.", "VASP, optB86b-vdW single point with band energies, 3 runs (36 atoms, 108 k-points, spin-polarised): from 22 min (bands at 22 k-points) to 38 min (bands at 61 k-points) on 32 vCPUs, summing to 90 min.", "Together these used 133 vCPU-hours."]}}